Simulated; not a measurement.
{"formula": "Tl3Bi2PuTe6", "space_group": "C2/m", "property": "effective masses", "method": {"name": "r²SCAN+rVV10 without spin–orbit coupling or phonons, as the bare bands' conductivity masses, averaged over each edge's carriers at 300 K", "program": "The DFT code and BoltzTraP2 26.3.1", "known_error": "We have no test on magnets or on bands as narrow as its electrons', whose masses depend strongly on the functional, and whose real carriers often hop as small polarons."}, "notes": ["A carrier's mass is the harmonic mean over directions.", "The distance to the next band is the least at one k-point, among the states within 0.1 eV of the edge.", "The masses are averaged over magnetic domains.", "The moments are held in their order, which a real crystal may have lost at 300 K. Another order, even of nearly the same energy, can halve or double a heavy mass.", "In reality an actinide's 5f bands are much changed by spin–orbit coupling and by correlation, which are left out, so the figures for any edge that is made of them are only a rough guide.", "The remaining notes are on the crystal's structure and ground state.", "A partly filled 5f shell has several states in r²SCAN, and a calculation can end in one that is up to 0.1 eV per atom above the lowest, with another gap and another ranking of the magnetic orders.", "The ground state's band edges weren't searched for again with spin–orbit coupling, so its gap with that may be too wide. The ground state's two gaps alone don't show whether spin–orbit coupling has inverted the bands.", "With moments on an open 5f shell, the gap in r²SCAN+rVV10 was typically one to two thirds of HSE06's in our tests, both without spin–orbit coupling, which may narrow them.", "With spin–orbit coupling a gap in r²SCAN+rVV10 is usually too narrow, unless the bands are inverted, so it needn't be nearer the real one than the gap without.", "r²SCAN+rVV10 can choose the wrong magnetic order, or give one to a crystal that really has none."], "caution": "Some of these results are doubtful; see the notes after them.", "structure": {"cell": {"a": 7.848, "b": 13.577, "c": 8.322, "beta": 108.19}, "sites": [["Tl", "2a", 0, 0, 0], ["Tl", "4g", 0, 0.3339, 0], ["Bi", "4h", 0, 0.1662, 0.5], ["Pu", "2d", 0, 0.5, 0.5], ["Te", "4i", 0.2399, 0, 0.7212], ["Te", "8j", 0.2415, 0.333, 0.724]], "relaxed_in": "r²SCAN+rVV10", "starting_structure": "a calculated one from the Alexandria database"}, "values": {"electron_mass_mₑ": 10, "electron_masses_by_direction_mₑ": {"along b": 6.8, "at 9° from [101]": 9.5, "at 12° from [10−1]": 29}, "electron_density_of_states_mass_mₑ": 10, "effective_density_of_conduction_states_at_300_K_per_cm3": 8.2e+20, "distance_to_the_next_conduction_band_of_its_spin_eV": 0.0, "hole_mass_mₑ": 0.8, "hole_masses_by_direction_mₑ": {"at 10° from the normal to the ab plane": 0.53, "at 10° from a": 1.0, "along b": 1.1}, "hole_density_of_states_mass_mₑ": 0.95, "effective_density_of_valence_states_at_300_K_per_cm3": 2.3e+19, "distance_to_the_next_valence_band_of_its_spin_eV": 0.22}, "ground_state": {"method": "r²SCAN+rVV10", "program": "dft", "energy_above_hull_meV_per_atom": 7, "magnetic_order": "antiferromagnetic"}, "notes_on_the_results": {"notes": ["Spin–orbit coupling, which is left out, takes much of r²SCAN+rVV10's gap, so the real masses may be far from these, and even several times lighter.", "HSE06 puts a band edge in another valley, so the masses may differ from these.", "The gap of these bands, 0.64 eV, is well under HSE06's, 1.07, so their edges may be other states than the real ones, or have other shapes.", "The magnetic cell is twice as large as the crystal's primitive cell. That folds the bands, so the next band can be the same one, brought from another wavevector.", "A check of the slopes at some points suggests that the interpolation makes the electrons about 12% too heavy.", "The remaining notes are on the crystal's structure and ground state.", "The ground state's moments on plutonium are the spins alone, without the orbital moments that spin–orbit coupling brings. The real moments on plutonium, and their order, may be quite different, or they may vanish.", "In its magnetic order, a distortion shifts atoms by up to 0.01 Å, which is averaged out in the structure that is given."]}, "run_times": {"this_property": ["r²SCAN+rVV10 single point with band energies, 6 runs (24 atoms, 48 k-points, spin-polarised): from 7.1 min (bands at 1 k-point) to 23 min (bands at 269 k-points) on 16 vCPUs (Intel Xeon), summing to 94 min.", "BoltzTraP2, band interpolation and Boltzmann transport (24 atoms, 14 bands, 544 irreducible k-points): 5 s on 4 vCPUs (Intel Xeon).", "Together these used 25 vCPU-hours."]}}